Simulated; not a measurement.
{"formula": "AgSeO4", "space_group": "C2/c", "property": "refractive index and optical absorption", "method": {"name": "r²SCAN by independent particles, moved to HSE06's gap, without excitons, local fields, phonons or spin–orbit coupling", "program": "dft", "known_error": "We have no test on magnets, and in our tests on 54 other crystals with direct gaps over 1.2 eV, it missed the refractive index measured below the gap by 3% on average."}, "notes": ["In a magnet one shift for all transitions is crude, and those within an ion's own shell, which colour many such crystals, are missing. Local fields, which are strong in a molecule or a molecular ion, would lower the index most along its bonds, and can halve the birefringence.", "The onsets share the error of HSE06's gap. We have no test on such magnets, and in our tests on 44 magnetic insulators of 3d metals HSE06 missed the measured gap by 0.7 eV on average.", "Coordinates of k are in the reciprocal axes of the conventional cell.", "The remaining notes are on the crystal's structure and ground state.", "r²SCAN can choose the wrong magnetic order, or give one to a crystal that really has none."], "caution": "The crystal's structure or ground state is in some doubt; see the notes after the results.", "structure": {"cell": {"a": 8.368, "b": 5.424, "c": 8.228, "beta": 95.35}, "sites": [["Ag", "4c", 0.25, 0.25, 0], ["Se", "4e", 0, 0.0831, 0.25], ["O", "8f", 0.0139, 0.2545, 0.0853], ["O", "8f", 0.1657, 0.0849, 0.7722]], "relaxed_in": "r²SCAN", "starting_structure": "a calculated one, made by putting other elements into a structure from the Materials Project or the Crystallography Open Database and relaxing it with the learned potential PET-OMat"}, "values": {"refractive_index_at_long_wavelengths": 1.95, "electronic_permittivity": 3.81, "refractive_index_at_589_nm": 2.07, "refractive_index_at_589_nm_by_polarisation": {"along b": 1.89, "at 34° from a": 2.1, "at 28° from c": 2.2}, "birefringence_at_long_wavelengths": 0.252, "birefringence_at_589_nm": 0.312, "abbe_number": null, "onset_of_direct_absorption_at_1_per_μm_eV": 3.01, "onset_above_band_gap_eV": 1.06, "onset_of_direct_absorption_at_10_per_μm_eV": 3.19, "direct_absorption_at_589_nm_per_μm": 0, "efficiency_of_an_ideal_solar_cell_0.5_μm_thick_by_direct_absorption_percent": 2.9}, "ground_state": {"method": "r²SCAN", "program": "dft", "energy_above_hull_meV_per_atom": 19, "magnetic_order": "ferromagnetic"}, "notes_on_the_results": {"notes": ["Every transition is moved up by 1.34 eV, which makes the least direct gap 2.88 eV, as in HSE06. The band gap in HSE06 is 1.95 eV, and without a phonon or the flip of a spin nothing is absorbed between the two.", "The transition across r²SCAN's least direct gap, at the zone-boundary point k = (1, 0, 0), is forbidden or nearly so: its Kane energy 2|p|²/m is under 0.01 eV. The first transition at that point whose mean Kane energy is 1 eV or more lies 0.84 eV higher.", "Some polarisation reaches 1 per μm at 2.95 eV, and at 3.05 eV all of them do, a spread of 0.09 eV. The first polarisation lies perpendicular to the bc plane and the last perpendicular to the ab plane, 88° apart.", "Up to 10 eV, the mean ε₂, smoothed, has peaks of 3.7 at 3.7 eV, 2.9 at 4.5 eV and 1.8 at 7.5 eV.", "The mean index rises by 0.1255 from 656 to 486 nm, for an Abbe number of 8.5, which doesn't count, since with the flip of a spin the crystal could absorb some of that light across its band gap.", "Sunlight (AM1.5G) offers 15.8 mA/cm² above the band gap of 1.95 eV, of which a film 500 nm thick on a mirror, with no reflection at its front, absorbs 2.0 by direct transitions. With only the radiative loss of a perfect absorber with that gap, a film's efficiency would be 2.9%.", "The remaining notes are on the crystal's structure and ground state.", "The crystal's relaxation moved far from the starting structure.", "Without a U, the gap in r²SCAN of a compound with moments on an open d shell can be several times too narrow."]}, "run_times": {"this_property": ["HSE06 single point with band energies (12 atoms, 48 k-points, bands at 4 k-points, spin-polarised): 44 s on 16 vCPUs (AMD EPYC).", "r²SCAN single point with independent-particle optics, 2 runs (12 atoms, 240 k-points, spin-polarised): 24 s (1 k-point for the optics, 19 empty bands) and 4.2 min (39 empty bands) on 16 vCPUs (AMD EPYC).", "Together these used 86 vCPU-minutes."]}}